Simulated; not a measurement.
{"material": "amorphous SiO₂/largely crystalline HfO₂ with an oxide layer of 50% Ge and 50% Pm", "family": "dipole layers between amorphous silica and largely crystalline hafnia", "design": {"dopant": "Pm", "codopant": "Ge", "share": 50}, "added_cations_1e14_per_cm2": {"Ge": 3.63, "Pm": 3.63}, "method": "Learned potentials made this structure. NEP89 quenched the two films, and PET-MAD relaxed them, and then, with every mass set to 25 u, melted the middle of the stack at 5000 K, held it at 3200 K for 4.5 ps, cooled it to 1400 K in 9 ps and then to 100 K, and relaxed it. r²SCAN in our DFT code at 500 eV (PAW, Γ point, dipole correction) then relaxed it for up to 12 steps, towards 0.12 eV/Å. Atoms tagged 0 stayed where the potentials put them, and those tagged 2 moved as one body. The undoped stacks' and crystalline oxides' values were calculated beforehand in our DFT code, with the same PAW files. A threshold shift is the vacuum step of a blank, which is the same stack with a layer of HfO₂, less this stack's. The learned potential is poor for open 4f shells, so it melted La in place of Pm, and only the DFT relaxation tells the two apart. There Pm is trivalent, with its 4f electrons held in the core, so their levels are left out of the gap.", "check_against_measurements": "This method missed its check: for six elements, differences between mean shifts were 0.32 V off, where 0.25 was allowed and predicting no change gives 0.44. That supports a large change's direction, and not its size. The other quantities are unchecked. No measured shift was compared for Ge. No measured shift was compared for Pm.", "limits": "There is no silicon channel, gate metal or fixed charge, and the layer was put at the interface by hand. The potentials have no explicit long-range electrostatics. PET-MAD's energies favour large dipoles more than r²SCAN's do, so it probably exaggerates differences between layers. The slab's free faces can set its gap. The melt's height is fixed by an assumed volume for each oxide, which the added thickness mostly repeats.", "note": "This is one small glass. Its step scatters from glass to glass by 0.6 to 1.2 V, depending on the layer, so only the mean of many is a prediction. A state's shares are as our DFT code divides it among the atoms, and another division would give other shares.", "caution": "Some of these results are doubtful; see the notes after them.", "zero_of_the_shifts": "The blank only adds HfO₂ to HfO₂, which should shift nothing, yet its vacuum step lies 0.26 ± 0.05 V from that of the stack with no layer, for an unknown cause. So the zero of these shifts is unsure by about that much, and those from the blank were mostly more negative than the measured ones. This layer's mean shift is negative from the blank and positive from the stack with no layer, so the calculation doesn't show which way it moves a threshold.", "threshold_shift_of_all_cells_V": {"mean": -0.233, "standard_error": 0.072, "cells": 126, "mean_from_the_stack_with_no_layer": 0.036}, "r2SCAN": {"vacuum_step_hafnia_less_silica_eV": -0.182, "slab_gap_eV": 3.825, "highest_filled_state_shares": {"Si": 0.0, "O": 0.95, "Hf": 0.04, "Ge": 0.0, "Pm": 0.0}, "lowest_empty_state_shares": {"Si": 0.02, "O": 0.5, "Hf": 0.26, "Ge": 0.07, "Pm": 0.15}, "threshold_shift_V": -1.059, "largest_force_left_eV_per_angstrom": 0.106, "dopants": {"Ge": {"effective_coordination_number": 4.15, "oxygen_bond_angstrom": 1.779, "share_of_its_oxygens_on_Si": 0.25, "share_of_its_oxygens_on_Hf": 0.62}, "Pm": {"effective_coordination_number": 5.2, "oxygen_bond_angstrom": 2.377, "share_of_its_oxygens_on_Si": 0.55, "share_of_its_oxygens_on_Hf": 0.55}}, "Si_O_Si_bridges": 39, "oxygens_on_one_Si": 18, "O_O_bonds": 0}, "structure_from_the_learned_potentials": {"cell_angstrom": [10.5, 10.5, 29.0], "elements": "Si Si O O O O Si Si O Si Si Si O O Si O O O O O Si Si Si O Si Si O O Si Si O Si O O O O O Si Si O O O O O O O O O O O Si O Si O O O Si O O O Si O O O O O O O O Si Si O O O O O Hf Hf Hf O O O Hf O O O O O Hf O Hf O Hf O O O O Hf O O Hf O Hf Hf Hf O O Hf Hf O Hf O O O O O Hf O O O O O Hf Hf Hf O Hf O Hf O O O O O O Hf O O O O O Hf O Hf O O Ge O O O Ge O O Pm O Pm O Ge O O O Ge Pm O Pm O", "tags": "1110111010001000001010101001111100010000111001100100101001011110011001011121111112121222212121211222122211121122221211122121211222111122222211211111111111111111111111", "positions_angstrom": [[4.699, 9.228, 12.545], [8.12, 1.071, 9.056], [1.924, 5.679, 9.394], [2.651, 1.291, 7.087], [4.032, 9.132, 11.052], [9.864, 8.303, 10.265], [3.123, 8.674, 15.01], [8.625, 1.405, 5.978], [8.535, 6.308, 11.78], [2.862, 2.906, 7.018], [1.826, 6.92, 8.37], [10.411, 3.842, 5.928], [5.07, 5.495, 12.97], [6.499, 3.457, 7.251], [7.624, 4.631, 7.295], [4.256, 3.054, 6.096], [7.015, 5.874, 6.471], [8.949, 10.359, 5.555], [3.03, 7.302, 15.824], [7.37, 8.236, 5.429], [0.871, 8.747, 10.614], [3.783, 0.12, 7.125], [2.693, 4.337, 9.838], [3.461, 9.398, 6.094], [8.601, 7.774, 11.162], [7.291, 8.768, 8.636], [8.755, 1.414, 7.621], [10.259, 4.752, 13.568], [0.269, 4.177, 14.979], [7.707, 3.835, 10.039], [1.6, 4.87, 15.516], [5.902, 5.535, 14.389], [2.096, 7.242, 5.224], [6.136, 8.044, 7.746], [7.091, 1.838, 5.492], [4.773, 2.905, 12.372], [9.135, 4.276, 6.841], [0.604, 6.722, 5.712], [6.324, 7.329, 6.282], [3.176, 3.6, 8.476], [6.235, 8.814, 12.723], [4.856, 0.376, 12.796], [7.208, 2.339, 9.6], [7.843, 4.937, 8.859], [9.776, 2.42, 5.346], [7.394, 8.075, 10.093], [1.695, 8.166, 9.357], [1.421, 3.504, 6.511], [3.222, 7.095, 7.547], [9.084, 3.695, 10.858], [3.409, 7.758, 6.069], [8.639, 8.682, 7.676], [5.08, 4.393, 11.789], [4.869, 7.239, 5.56], [3.691, 1.204, 10.661], [10.0, 7.893, 5.447], [8.78, 8.806, 6.028], [1.604, 10.253, 10.49], [7.026, 10.352, 8.883], [6.644, 4.3, 11.226], [3.847, 1.579, 12.263], [8.643, 8.775, 12.467], [1.779, 3.418, 10.753], [5.224, 0.85, 6.9], [3.758, 9.966, 8.586], [2.49, 1.558, 13.09], [4.082, 4.773, 10.605], [0.204, 5.249, 5.091], [0.657, 6.54, 7.329], [3.26, 10.231, 10.115], [5.748, 2.313, 6.379], [9.102, 0.761, 10.294], [5.826, 7.842, 18.499], [8.548, 0.664, 19.148], [7.918, 2.498, 23.904], [8.648, 3.777, 18.657], [7.343, 2.147, 18.307], [5.136, 4.248, 19.832], [4.178, 7.737, 19.726], [0.862, 4.636, 18.178], [0.121, 7.271, 17.22], [2.668, 6.003, 23.897], [7.272, 9.347, 18.702], [10.359, 2.501, 23.846], [9.667, 8.17, 14.712], [7.92, 5.997, 23.899], [2.661, 9.502, 23.901], [10.313, 7.754, 21.89], [9.064, 7.75, 23.476], [8.081, 8.696, 16.67], [6.477, 9.498, 22.376], [3.391, 4.827, 17.851], [9.065, 0.747, 23.478], [10.175, 10.471, 15.826], [7.59, 4.245, 22.087], [0.272, 1.922, 17.77], [8.718, 7.893, 19.244], [3.811, 0.75, 23.476], [5.063, 0.748, 21.892], [7.592, 0.746, 22.09], [2.084, 4.274, 19.751], [5.064, 7.748, 21.89], [3.811, 7.751, 23.473], [3.814, 4.25, 23.478], [0.036, 0.762, 19.54], [6.011, 0.581, 18.22], [3.71, 2.722, 19.711], [1.228, 6.003, 22.37], [7.612, 8.516, 14.34], [6.512, 5.711, 20.097], [6.478, 5.997, 22.375], [7.591, 7.75, 22.088], [5.063, 4.249, 21.893], [10.315, 0.75, 21.891], [3.708, 9.666, 19.774], [10.36, 6.002, 23.844], [8.529, 4.503, 12.697], [9.619, 4.328, 16.171], [0.047, 9.569, 18.168], [2.341, 7.754, 22.082], [2.343, 0.753, 22.085], [6.304, 9.709, 20.342], [6.477, 2.496, 22.376], [9.046, 1.364, 14.938], [1.225, 9.503, 22.371], [2.404, 7.483, 18.672], [4.766, 0.798, 19.85], [10.355, 9.503, 23.846], [1.228, 2.502, 22.373], [2.666, 2.502, 23.902], [6.303, 2.478, 20.197], [6.461, 6.987, 14.85], [10.214, 0.218, 13.184], [3.818, 2.382, 16.33], [5.102, 9.498, 23.844], [9.065, 4.247, 23.474], [5.108, 2.498, 23.85], [5.11, 6.002, 23.85], [7.913, 9.499, 23.909], [2.342, 4.252, 22.087], [1.061, 2.506, 20.221], [1.955, 6.221, 17.006], [10.314, 4.248, 21.888], [0.365, 7.854, 19.492], [7.604, 0.002, 14.383], [3.709, 5.659, 20.179], [0.215, 9.084, 13.549], [1.59, 9.199, 14.666], [5.917, 3.82, 17.882], [4.961, 4.989, 15.572], [9.892, 8.889, 16.616], [3.709, 9.935, 15.773], [3.807, 8.396, 13.564], [2.132, 1.069, 15.579], [7.194, 4.608, 14.138], [0.4, 1.997, 11.71], [1.035, 8.313, 12.176], [10.091, 3.528, 17.69], [0.329, 2.545, 14.788], [8.552, 2.349, 13.127], [0.959, 9.583, 20.314], [4.453, 3.872, 16.784], [7.647, 6.096, 18.196], [8.024, 2.015, 16.478], [7.448, 0.503, 12.101], [1.018, 6.0, 20.291]]}, "structure_after_r2SCAN": {"cell_angstrom": [10.5, 10.5, 29.0], "elements": "Si Si O O O O Si Si O Si Si Si O O Si O O O O O Si Si Si O Si Si O O Si Si O Si O O O O O Si Si O O O O O O O O O O O Si O Si O O O Si O O O Si O O O O O O O O Si Si O O O O O Hf Hf Hf O O O Hf O O O O O Hf O Hf O Hf O O O O Hf O O Hf O Hf Hf Hf O O Hf Hf O Hf O O O O O Hf O O O O O Hf Hf Hf O Hf O Hf O O O O O O Hf O O O O O Hf O Hf O O Ge O O O Ge O O Pm O Pm O Ge O O O Ge Pm O Pm O", "tags": "1110111010001000001010101001111100010000111001100100101001011110011001011121111112121222212121211222122211121122221211122121211222111122222211211111111111111111111111", "positions_angstrom": [[4.818, 9.427, 12.502], [8.125, 1.072, 9.063], [1.912, 5.685, 9.393], [2.651, 1.291, 7.087], [4.086, 9.266, 11.051], [9.878, 8.437, 10.207], [3.21, 8.875, 14.963], [8.625, 1.405, 5.978], [8.625, 6.403, 11.742], [2.862, 2.906, 7.018], [1.826, 6.92, 8.37], [10.411, 3.842, 5.928], [5.168, 5.694, 12.84], [6.499, 3.457, 7.251], [7.624, 4.631, 7.295], [4.256, 3.054, 6.096], [7.015, 5.874, 6.471], [8.949, 10.359, 5.555], [3.07, 7.489, 15.736], [7.37, 8.236, 5.429], [0.899, 8.836, 10.552], [3.783, 0.12, 7.125], [2.738, 4.373, 9.836], [3.461, 9.398, 6.094], [8.652, 7.87, 11.132], [7.291, 8.768, 8.636], [8.755, 1.414, 7.621], [10.382, 4.827, 13.388], [0.406, 4.302, 14.818], [7.743, 3.836, 10.033], [1.683, 5.062, 15.378], [5.96, 5.705, 14.284], [2.096, 7.242, 5.224], [6.136, 8.044, 7.746], [7.091, 1.838, 5.492], [4.718, 3.102, 12.342], [9.135, 4.276, 6.841], [0.604, 6.722, 5.712], [6.324, 7.329, 6.282], [3.176, 3.6, 8.476], [6.356, 9.025, 12.656], [4.997, 0.582, 12.685], [7.219, 2.345, 9.61], [7.843, 4.937, 8.859], [9.776, 2.42, 5.346], [7.413, 8.077, 10.084], [1.697, 8.197, 9.313], [1.421, 3.504, 6.511], [3.222, 7.095, 7.547], [9.146, 3.729, 10.808], [3.409, 7.758, 6.069], [8.639, 8.682, 7.676], [5.123, 4.54, 11.716], [4.869, 7.239, 5.56], [3.744, 1.319, 10.579], [10.0, 7.893, 5.447], [8.78, 8.806, 6.028], [1.642, 10.337, 10.431], [7.026, 10.352, 8.883], [6.698, 4.346, 11.204], [3.895, 1.723, 12.175], [8.712, 8.881, 12.422], [1.892, 3.455, 10.81], [5.224, 0.85, 6.9], [3.758, 9.966, 8.586], [2.54, 1.586, 13.007], [4.154, 4.891, 10.498], [0.204, 5.249, 5.091], [0.657, 6.54, 7.329], [3.298, 10.331, 10.1], [5.748, 2.313, 6.379], [9.139, 0.814, 10.287], [5.868, 8.003, 18.363], [8.541, 0.867, 19.042], [7.892, 2.677, 23.772], [8.623, 4.042, 18.452], [7.336, 2.346, 18.193], [5.096, 4.423, 19.693], [4.202, 7.904, 19.605], [0.875, 4.796, 18.027], [0.163, 7.45, 17.115], [2.642, 6.182, 23.765], [7.277, 9.546, 18.564], [10.334, 2.68, 23.714], [9.769, 8.334, 14.642], [7.894, 6.176, 23.767], [2.636, 9.681, 23.769], [10.288, 7.932, 21.758], [9.039, 7.929, 23.344], [8.132, 8.887, 16.535], [6.452, 9.677, 22.244], [3.428, 5.034, 17.73], [9.04, 0.926, 23.346], [10.312, 10.641, 15.711], [7.565, 4.424, 21.955], [0.225, 2.097, 17.644], [8.716, 8.062, 19.108], [3.786, 0.928, 23.345], [5.038, 0.927, 21.76], [7.567, 0.924, 21.958], [2.047, 4.451, 19.635], [5.039, 7.926, 21.758], [3.786, 7.93, 23.342], [3.788, 4.429, 23.346], [0.022, 0.944, 19.42], [6.027, 0.773, 18.082], [3.702, 2.886, 19.578], [1.202, 6.182, 22.238], [7.701, 8.665, 14.313], [6.472, 5.887, 19.995], [6.452, 6.176, 22.243], [7.566, 7.928, 21.956], [5.038, 4.427, 21.761], [10.29, 0.928, 21.759], [3.735, 9.833, 19.64], [10.335, 6.181, 23.712], [8.599, 4.604, 12.642], [9.698, 4.414, 15.948], [0.024, 9.753, 18.064], [2.316, 7.932, 21.95], [2.317, 0.931, 21.953], [6.316, 9.887, 20.201], [6.451, 2.674, 22.245], [9.143, 1.544, 14.893], [1.2, 9.681, 22.239], [2.419, 7.666, 18.566], [4.765, 0.978, 19.715], [10.33, 9.681, 23.714], [1.203, 2.68, 22.241], [2.641, 2.681, 23.77], [6.295, 2.664, 20.064], [6.509, 7.149, 14.77], [10.265, 0.34, 13.049], [3.733, 2.59, 16.197], [5.077, 9.677, 23.712], [9.039, 4.425, 23.342], [5.083, 2.677, 23.718], [5.085, 6.181, 23.718], [7.888, 9.677, 23.777], [2.317, 4.43, 21.955], [1.043, 2.689, 20.088], [1.986, 6.406, 16.898], [10.289, 4.426, 21.756], [0.379, 8.034, 19.377], [7.746, 0.158, 14.334], [3.691, 5.841, 20.064], [0.304, 9.229, 13.459], [1.711, 9.417, 14.511], [5.893, 3.974, 17.738], [4.965, 5.13, 15.401], [9.953, 9.061, 16.504], [3.751, 10.124, 15.768], [3.978, 8.608, 13.565], [2.192, 1.209, 15.401], [7.263, 4.779, 14.066], [0.398, 2.113, 11.707], [1.072, 8.388, 12.103], [10.087, 3.717, 17.531], [0.481, 2.669, 14.613], [8.652, 2.466, 13.059], [0.962, 9.765, 20.186], [4.436, 4.051, 16.638], [7.625, 6.315, 18.196], [8.06, 2.166, 16.383], [7.605, 0.57, 12.116], [0.994, 6.172, 20.15]]}, "notes_on_the_results": {"known_limit": "Where our DFT code holds a lanthanide's 4f shell in the core, it uses pslibrary's PAW files with an added f projector. That projector was set by agreement with VASP, so a repeat in VASP isn't wholly independent. "}, "run_times": ["melt and quench of 2 cells with the learned potential PET-MAD, 64 runs (166 atoms): 2,229 to 7,440 s each on 4 vCPUs (AMD EPYC, Intel Xeon).", "r²SCAN relaxation in our DFT code, 127 runs (166 atoms): 146 to 2,264 s each on 16 vCPUs (AMD EPYC, Intel Xeon).", "HSE06 single point in our DFT code, 4 runs (166 atoms): 524 to 1,050 s each on 16 vCPUs (AMD EPYC, Intel Xeon)."]}